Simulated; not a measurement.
{"formula": "MgCd", "space_group": "Pmma", "property": "surface energy and work function", "of": {"face": "(1 0 1)", "termination": "Cd, with Mg at 1.30 Å beneath it as cut"}, "method": {"name": "r²SCAN on a slab", "program": "dft", "known_error": "In our r²SCAN tests, work functions were 0.2 eV too low on average and up to 0.7 (37 faces of 16 crystals), and five elements' mean surface energies within 21% of measurement; compounds' are untested."}, "notes": ["The surface stress is rough: in our test on one face of a metal, it went from 0.8 to 1.9 N/m with the mesh and the thickness.", "The cut breaks 34.5 Mg–Cd (3.04 to 3.09 Å), 4.3 Cd–Cd (3.11 Å) and 4.3 Mg–Mg (3.13 Å) bonds per nm², for the two new faces together.", "The slab is bare and stoichiometric. A learned potential (PET-OMat) chose its cut and starting positions, from which r²SCAN relaxed it. A reconstruction may have been missed, and no other thickness was tried."], "caution": "The crystal's structure or ground state is in some doubt; see the notes after the results.", "structure": {"cell": {"a": 4.953, "b": 3.213, "c": 5.248}, "sites": [["Mg", "2e", 0.25, 0, 0.1828], ["Cd", "2f", 0.25, 0.5, 0.6796]], "relaxed_in": "r²SCAN", "starting_structure": "a measured one from the Crystallography Open Database", "slab": {"atoms": 16, "thickness_A": 14.4, "surface_cell": {"a": 3.21, "b": 7.22, "gamma": 90.0}}}, "values": {"surface_energy_J_per_m2": 0.83, "work_function_eV": 4.05, "tensile_surface_stress_averaged_over_directions_N_per_m": 1.1, "outer_atoms_move_out_from_slab_middle_A": {"Cd": 0.0}}, "ground_state": {"method": "r²SCAN", "program": "dft", "energy_above_hull_meV_per_atom": 0, "magnetic_order": "none"}, "notes_on_the_results": {"notes": ["Another cut of this face gives 0.78 J/m².", "The remaining notes are on the crystal's structure and ground state.", "Only estimates put some other structures of this formula higher, so one may still be lower. They rest on stored DFT results in the DFT code's r²SCAN."]}, "run_times": {"this_property": ["The learned potential PET-OMat, first guess at the structure, which DFT may not use (4 atoms): 11 s on 4 vCPUs (Intel Xeon).", "The learned potential PET-OMat, screening and relaxations of candidate slabs, 3 runs (at most 112 atoms): from 26 s (1 face) to 74 s (12 faces) on 16 vCPUs, summing to 2.2 min.", "r²SCAN relaxation in a fixed cell (12 atoms, 84 k-points, cell with vacuum, 4 steps): 31 s on 4 vCPUs (Intel Xeon 6975P-C).", "r²SCAN single point, 3 runs: from 12 s (4 atoms, 2,618 k-points) to 54 s (12 atoms, 187 k-points, cell with vacuum) on 4 vCPUs (Intel Xeon), summing to 92 s.", "r²SCAN relaxation in a fixed cell, 4 runs (cell with vacuum): from 17 s (12 atoms, 96 k-points, 5 steps) to 22 s (12 atoms, 96 k-points, 4 steps) on 16 vCPUs, summing to 75 s.", "r²SCAN single point, 4 runs (cell with vacuum): from 13 s (12 atoms, 187 k-points) to 30 s (16 atoms, 136 k-points) on 16 vCPUs (AMD EPYC), summing to 80 s.", "r²SCAN single point (4 atoms, 2,448 k-points): 34 s on 4 vCPUs (AMD EPYC).", "Together these used 89 vCPU-minutes.", "These runs were for 5 cuts of its faces together."]}}